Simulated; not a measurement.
{"what": "Modifying a surface, as before an etch: added H, on bare HfN(100)", "coverage": "12 H atoms in the cell, which is 14.7 per nm², or 3/2 for each (1×1) cell of the unreconstructed face", "series": "The coverage changes, through 1, 2, 4, 6, 8, 12, 16 and 24 in the cell.", "method": "Plane-wave PAW DFT in our DFT code, with a smooth cutoff centred on 570 eV, a shifted 4×4 mesh, a dipole correction, and Gaussian smearing of 0.2 eV, extrapolated to zero. Slabs and gases were relaxed in r²SCAN+rVV10. RPBE and rev-vdW-DF2 are single points on the r²SCAN+rVV10 structures and lattice, and of those only rev-vdW-DF2 has dispersion. The cell keeps the untreated lattice, so a modified layer can be strained. Energies have no zero-point, thermal or spin–orbit terms, and none is a barrier. Each slab's energy had a search for lower electronic states, spin-polarised ones included. Each gas is the lowest of a few shapes, in each functional's own lowest spin, which needn't be the measured ground state.", "starting_surface": "Hf₃₂N₃₂, over 81.5 Å². The slab was cut from the bulk crystal, with 4 atomic layers. The lowest 2 are held at the bulk's places.", "search": "Basin hopping with short anneals, on the learned potentials PET-MAD-XS and PET-MAD-S (1.6), which have no spin, tried 16,284 structures, with the added atoms on the surface, in its bonds and beneath it. From the lowest, 200 more were tried on another learned potential. The lowest structures on like materials, at a neighbouring coverage (after a further search) and with other added elements were also tried here, first on a learned potential. The surface's own atoms could move, but none was added or lost. A structure didn't count if a molecule had come off (but for a hydride that hydrogen bonds hold), if two like added atoms had bonded, if one lay among the held atoms, or if it stood over 6 Å above the starting top. DFT calculated 20 of them and relaxed 11, with PET-MAD-S choosing the optimiser's steps. DFT ranked them without spin, apart from the few that had a search for lower states. The lowest in this cell needn't be the real surface's form, nor one that it can reach.", "known_errors": "This surface's values haven't been checked against measurements. On elemental metals, r²SCAN+rVV10 overbound 14 measured adatoms by a mean 12% of their bonds (0.41 eV), and RPBE erred by 5%. Against nine measured enthalpies of reactions among main-group gases, the bare electronic energies were off by a mean 2% (0.16 eV) in r²SCAN+rVV10, 8% in RPBE, 5% in rev-vdW-DF2 and 2% in HSE06. Against four of tungsten's fluorides, which also lack spin–orbit coupling, r²SCAN+rVV10 overbound by a mean 7% (0.9 eV). Removal energies haven't been checked against measurements, and aren't etch rates. They can jump by several eV between coverages, with how well the hole heals. Of about 1,600 whose remaining atoms another calculation also reached, a fifth were over 10% lower with the rest in its lowest known form. RPBE's removal energies can be far below the others'. In one test each on Si, TiN and HfO₂, relaxing the slabs in RPBE at its own volume raised them by 1, 5 and 19% (up to 0.65 eV), which closed under a fifth of that difference. A second search, twice as hard and from another seed, ended over 0.05 eV a cell above or below the first in 3 of 78 plain overlayers, and in 33 of 76 rebuilt layers. Those 33 differed by a median 3% of the mean reaction energy (0.04 eV), and four by over 10%. On the same structures and one k-point, VASP differed from our DFT code by a mean 0.7% in both 173 reaction energies (0.01 eV) and 100 removal energies (0.03 eV). Lower structures can still have been missed. A rebuilt layer's shift of levels depends on the structure that its search ended in, which all the methods share. In 76 such layers a second search moved it by a mean 22% (0.24 eV) in r²SCAN+rVV10, and by up to 2 eV, with a change of sign. It moved 78 plain overlayers' shifts by a mean 4%, and seven of those by 0.05 to 0.5 eV.", "doubts": ["Some of these results are doubtful; see the notes after them."], "lowest_structure_in_r²SCAN+rVV10": "Back bonds broken in the cell: 3. Added atoms that lie beneath a neighbour: 0.", "reaction_energies_eV (negative is downhill)": [{"reaction": "1/2 H₂(g) → H(surface)", "mean_from_the_starting_surface": {"r²SCAN+rVV10": -0.4, "RPBE": -0.17, "rev-vdW-DF2": -0.24}, "methods_on_its_sign": "they agree", "mean_from_8_to_12_in_the_cell": {"r²SCAN+rVV10": -0.38, "RPBE": -0.18, "rev-vdW-DF2": -0.23}}, {"reaction": "H(g) → H(surface)", "mean_from_the_starting_surface": {"r²SCAN+rVV10": -2.74, "RPBE": -2.46, "rev-vdW-DF2": -2.67}, "methods_on_its_sign": "they agree"}], "taking_off_an_atom": {"about": "The energy to take one atom of the surface into the gas, alone or with ligands from within 5 Å. PET-MAD-S ranked up to 12 unlike atoms that have enough within that reach, mostly with only their own and the nearest others, and DFT relaxed what the easiest of those left behind. That had no further search, so each value is an upper bound on its reaction's energy in this cell. A lone atom was taken from a modified site. Bonds and moves are net changes, since a like atom can drop into the hole. Only these products were tried.", "from_this_surface": [{"leaves_as": "Hf(g)", "its_unpaired_electrons_in_r²SCAN+rVV10": 2, "energy_eV": {"r²SCAN+rVV10": 9.79, "RPBE": 8.11, "rev-vdW-DF2": 9.6}, "methods_on_the_sign": "they agree", "bonds_cut": {"Hf–N": 5, "Hf–H": 1}, "net_bonds_gained_by_the_rest": {"H–H": 1, "Hf–H": -1}, "atoms_tried": 6, "largest_move_of_the_rest_Å": 1.55, "doubts": ["Some of these results are doubtful; see the notes after them."], "notes_on_the_results": {"doubts": ["It's magnetic in r²SCAN+rVV10 (1.1 μB over all atoms) but hardly or not at all in RPBE, so that may be r²SCAN's known excess of magnetism."]}}, {"leaves_as": "NH₃(g)", "its_unpaired_electrons_in_r²SCAN+rVV10": 0, "energy_eV": {"r²SCAN+rVV10": 4.21, "RPBE": 2.9, "rev-vdW-DF2": 3.55}, "methods_on_the_sign": "they agree", "bonds_cut": {"Hf–N": 5, "Hf–H": 6}, "its_ligands": "It had none of its 3 ligands, and took 3 from other atoms.", "atoms_tried": 4, "largest_move_of_the_rest_Å": 0.47, "doubts": ["Some of these results are doubtful; see the notes after them."], "notes_on_the_results": {"doubts": ["It's magnetic in r²SCAN+rVV10 (1.1 μB over all atoms) but hardly or not at all in RPBE, so that may be r²SCAN's known excess of magnetism."]}}], "from_the_starting_surface": [{"leaves_as": "Hf(g)", "its_unpaired_electrons_in_r²SCAN+rVV10": 2, "energy_eV": {"r²SCAN+rVV10": 8.68, "RPBE": 7.59, "rev-vdW-DF2": 8.72}, "methods_on_the_sign": "they agree", "bonds_cut": {"Hf–N": 5}, "atoms_tried": 1, "largest_move_of_the_rest_Å": 0.16}]}, "the_modified_layer": {"about": "All in r²SCAN+rVV10, as means over each group. For the surface's own atoms, two numbers are the values before and after the modification. Bonds are judged by distance. A back bond joins two of the starting surface's atoms, other than H and terminal groups, and counts as broken once it's 25% longer or another atom has gone into it. ICOHP (more negative for a stronger covalent bond, and not a bond energy) and the bond order ICOBI come from our DFT code's own, still provisional projection, and compare only between bonds of the same elements. Bader's charges are left out where their basins are in doubt. Löwdin's depend on the projection, and show only trends.", "added_atoms": [{"atoms": "12 H, bonded to 2 Hf", "height_over_those_Å": 1.24, "Bader_charge_e": -0.52, "Löwdin_charge_e": -0.18, "H–Hf": {"length_Å": 2.012, "range_Å": [1.96, 2.1], "ICOHP_eV": -2.33, "ICOBI": 0.41}}], "lowest_and_highest_added_atom_over_the_starting_top_Å": [1.59, 1.73], "mean_distance_to_the_nearest_like_added_atom_Å": {"H": 2.28}, "the_surface's_atoms": [{"atoms": "1 Hf, bonded to 1 H of the added atoms", "rise_Å": 0.15, "Bader_charge_e": [2.04, 2.32], "change_of_Löwdin_charge_e": 0.22, "back_bonds_an_atom": {"before": 5.0, "kept": 5.0}, "kept_back_bonds": {"to": "N", "length_Å": [2.238, 2.218], "ICOHP_eV": [-4.08, -4.27], "ICOBI": [0.585, 0.605]}}, {"atoms": "1 Hf, bonded to 2 H of the added atoms", "rise_Å": 0.35, "Bader_charge_e": [2.04, 2.34], "change_of_Löwdin_charge_e": 0.23, "back_bonds_an_atom": {"before": 5.0, "kept": 5.0}, "kept_back_bonds": {"to": "N", "length_Å": [2.238, 2.306], "ICOHP_eV": [-4.08, -3.56], "ICOBI": [0.585, 0.514]}}, {"atoms": "3 Hf, bonded to 3 H of the added atoms", "rise_Å": 0.52, "Bader_charge_e": [2.04, 2.29], "change_of_Löwdin_charge_e": 0.17, "back_bonds_an_atom": {"before": 5.0, "kept": 5.0}, "kept_back_bonds": {"to": "N", "length_Å": [2.238, 2.384], "ICOHP_eV": [-4.08, -3.03], "ICOBI": [0.585, 0.439]}}, {"atoms": "3 Hf, bonded to 4 H of the added atoms", "rise_Å": 0.7, "Bader_charge_e": [2.04, 2.29], "change_of_Löwdin_charge_e": 0.13, "back_bonds_an_atom": {"before": 5.0, "kept": 4.0, "broken": 1.0}, "kept_back_bonds": {"to": "N", "length_Å": [2.263, 2.396], "ICOHP_eV": [-3.99, -2.88], "ICOBI": [0.563, 0.419]}}], "broken_back_bonds_in_the_cell": 3, "the_cell's_net_and_summed_absolute_moments_μB": {"after": [1.36, 1.3], "note": "1.3 of that last sum lies on the held atoms at the slab's back, and not in the modified layer."}}, "levels_eV": {"work_function_before_and_after": {"r²SCAN+rVV10": [2.45, 5.26], "RPBE": [2.22, 5.08], "rev-vdW-DF2": [2.84, 5.44]}, "its_change": {"r²SCAN+rVV10": 2.81, "RPBE": 2.86, "rev-vdW-DF2": 2.6}}, "other_structures": {"others_that_r²SCAN+rVV10_relaxed_to_within_0.01_to_0.2_eV_a_cell": 4, "some_with_other_sites_or_bonds (which needn't be the next lowest)": [{"r²SCAN+rVV10_energy_above_this_one_eV_a_cell": 1.46, "added_atoms": "11 H bonded to 2 Hf; 1 H bonded to 2 Hf and 1 N. Broken bonds of the surface's own: 0."}]}, "structure": {"about": "Relaxed in r²SCAN+rVV10, in Cartesian Å, and without its 32 deepest atoms.", "cell": [[9.03, 0.0, 0.0], [0.0, 9.03, 0.0], [0.0, 0.0, 26.0]], "added": ["H 7.88 1.09 10.57", "H 5.60 3.37 10.57", "H 7.87 7.81 10.52", "H 3.29 3.36 10.52", "H 1.17 1.17 10.51", "H 5.69 5.68 10.51", "H 7.87 3.35 10.51", "H 1.26 7.77 10.47", "H 3.26 5.78 10.47", "H 1.04 3.41 10.47", "H 7.92 5.55 10.47", "H 5.45 0.94 10.43"], "others": ["Hf 9.02 9.01 9.38", "Hf 4.49 4.51 9.38", "Hf 6.73 2.22 9.38", "Hf 2.16 2.35 9.21", "Hf 6.86 6.67 9.21", "Hf 8.91 4.40 9.19", "Hf 2.26 6.77 9.03", "Hf 4.59 0.07 8.83", "N 4.53 6.89 8.69", "N 2.37 0.02 8.69", "N 2.19 4.55 8.65", "N 0.04 6.71 8.65", "N 6.79 8.98 8.64", "N 4.46 2.28 8.64", "N 6.73 4.47 8.63", "N 8.99 2.22 8.63", "N 2.27 6.78 6.63", "N 4.54 0.03 6.61", "N 9.01 4.49 6.59", "N 2.24 2.27 6.59", "N 6.78 6.76 6.59", "Hf 6.76 4.50 6.59", "Hf 9.01 2.25 6.59", "Hf 2.24 4.51 6.58", "Hf 9.03 6.76 6.58", "Hf 2.24 0.02 6.57", "Hf 4.53 6.76 6.57", "Hf 6.82 9.02 6.57", "Hf 4.51 2.30 6.57", "N 4.50 4.53 6.56", "N 0.02 9.02 6.56", "N 6.76 2.25 6.54"]}, "notes_on_the_results": {"doubts": ["It's magnetic in r²SCAN+rVV10 (1.3 μB over all atoms) but hardly or not at all in RPBE, so that may be r²SCAN's known excess of magnetism."]}, "run_times": ["r²SCAN+rVV10 relaxation of the starting surface in our DFT code, with other functionals' single points (64 atoms): 7,246 s on 16 vCPUs (Intel Xeon).", "r²SCAN+rVV10 relaxations of a gas in our DFT code, with other functionals' single points, 4 runs (1 to 4 atoms): 29 to 1,340 s each on 8 vCPUs (AMD EPYC, Intel Xeon).", "relaxations with the treatment undone, on the learned potential PET-MAD-S (1.6): 29 s on 32 vCPUs (AMD EPYC 9755).", "r²SCAN+rVV10 relaxations of the surfaces that products leave behind, in our DFT code, with other functionals' single points, 2 runs (63 to 75 atoms): 1,274 to 7,142 s each on 32 vCPUs (AMD EPYC, AMD EPYC 9755).", "basin hopping on the learned potentials PET-MAD-XS and PET-MAD-S (1.6), 3 runs (76 atoms): 1,501 to 1,739 s each on 16 vCPUs (AMD EPYC).", "random changes to structures, with no calculation: 5 s on 4 vCPUs (Intel Xeon).", "relaxations with a learned potential, and not DFT, 3 runs (76 atoms): 2 to 8 s each on one shared H100.", "r²SCAN+rVV10 relaxations of a coverage's candidates in our DFT code, with other functionals' single points (76 atoms): 7,649 s on 32 vCPUs (AMD EPYC 9755)."]}